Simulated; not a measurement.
{"formula": "Ac(OH)2Cl", "space_group": "P2_1/m", "property": "refractive index and optical absorption", "method": {"name": "r²SCAN by independent particles, moved to HSE06's gap, without excitons, local fields, phonons or spin–orbit coupling", "program": "dft", "known_error": "In our tests on 54 crystals with direct gaps over 1.2 eV, it missed the refractive index measured below the gap by 3% on average, while Abbe numbers were about a quarter too high, and absorption near the edge was often only half the measured."}, "notes": ["The onsets share the error of HSE06's gap. In our tests on 19 crystals other than halides to which it gave over 6 eV, HSE06 missed the measured gap, mostly an edge of absorption, by 0.65 eV on average, and was usually too narrow.", "The remaining notes are on the crystal's structure and ground state.", "The gap in r²SCAN is typically 20 to 30% too narrow, by our tests."], "caution": "Some of these results are doubtful; see the notes after them.", "structure": {"cell": {"a": 6.515, "b": 4.158, "c": 7.116, "beta": 114.34}, "sites": [["Ac", "2e", 0.1839, 0.25, 0.3615], ["O", "2e", 0.0797, 0.25, 0.6691], ["O", "2e", 0.6036, 0.25, 0.4207], ["H", "2e", 0.2049, 0.25, 0.803], ["H", "2e", 0.6098, 0.25, 0.2875], ["Cl", "2e", 0.742, 0.25, 0.9415]], "relaxed_in": "r²SCAN", "starting_structure": "a guess, made by putting other elements into another crystal's structure, and relaxing or resizing it with learned potentials"}, "values": {"refractive_index_at_long_wavelengths": 1.77, "electronic_permittivity": 3.12, "refractive_index_at_589_nm": 1.79, "refractive_index_at_589_nm_by_polarisation": {"perpendicular to the bc plane": 1.78, "along b": 1.79, "along c": 1.8}, "birefringence_at_long_wavelengths": 0.021, "birefringence_at_589_nm": 0.021, "abbe_number": 55, "onset_of_direct_absorption_at_1_per_μm_eV": 6.47, "onset_above_band_gap_eV": 0.08, "onset_of_direct_absorption_at_10_per_μm_eV": 7.57, "direct_absorption_at_589_nm_per_μm": 0, "efficiency_of_an_ideal_solar_cell_0.5_μm_thick_by_direct_absorption_percent": 0.0}, "ground_state": {"method": "r²SCAN", "program": "dft", "energy_above_hull_meV_per_atom": 0, "magnetic_order": "none"}, "notes_on_the_results": {"notes": ["Every transition is moved up by 0.84 eV, which makes the least direct gap 6.39 eV, as in HSE06. That is also its band gap.", "The transition across r²SCAN's least direct gap, at Γ, is allowed: its Kane energy 2|p|²/m is 3.17 eV, as a mean over polarisations. Another strong transition lies only 0.14 eV higher, and isn't counted.", "Some polarisation reaches 1 per μm at 6.40 eV, and at 7.10 eV all of them do, a spread of 0.70 eV. The first polarisation lies along b and the last perpendicular to the ab plane, 90° apart.", "Up to 13 eV, the mean ε₂, smoothed by 0.1 eV, has a peak of 5.9 at 9.3 eV.", "Spin–orbit coupling, which is left out, narrows the least direct gap by 0.08 eV, and may move the onsets by as much."]}, "run_times": {"this_property": ["HSE06 single point with band energies (12 atoms, 45 k-points, bands at 5 k-points): 19 s on 16 vCPUs (AMD EPYC).", "r²SCAN single point with independent-particle optics, 2 runs (12 atoms, 96 k-points): 13 s (1 k-point for the optics, 50 empty bands) and 5.4 min (65 empty bands, k·p interpolation between the k-points) on 4 vCPUs (AMD EPYC).", "Together these used 28 vCPU-minutes."]}}